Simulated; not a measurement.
{"title": "Further dissociation, on bare Si(100), with buckled dimers (p(2×2)): first Ti(NMe₂)₄ dissociates at its bond to NMe₂; and in this step the fragment gives NMe₂ to the face", "sort": "further dissociation", "process": "Steps of this sort occur in chemical vapour and atomic layer deposition. These molecules and this surface are one of many combinations that were calculated for comparison, and need not be a working process.", "equation": "Ti(NMe₂)₃* → Ti(NMe₂)₂* + NMe₂*", "notation": "A star marks what is bound to the surface. NMe₂ is dimethylamido.", "surface": "bare Si(100), with buckled dimers (p(2×2)), carrying the product of Ti(NMe₂)₄ → Ti(NMe₂)₃* + NMe₂*. Its Ti atom is bonded to two Si of the face's own", "molecules": ["Ti(NMe₂)₄, tetrakis(dimethylamido)titanium (TDMAT)"], "series": [{"series": "on several surfaces: first Ti(NMe₂)₄ dissociates at its bond to NMe₂; and in this step the fragment gives NMe₂ to the face", "what_changes": "the surface", "here": "bare Si(100), with buckled dimers (p(2×2))"}, {"series": "on bare Si(100), with buckled dimers (p(2×2)): first M(NMe₂)₄ dissociates at its bond to NMe₂; and in this step the fragment gives NMe₂ to the face", "what_changes": "the central atom M", "here": "Ti"}, {"series": "on bare Si(100), with buckled dimers (p(2×2)): first TiL₄ dissociates at its bond to L; and in this step the fragment gives L to the face", "what_changes": "the ligand L", "here": "NMe₂"}, {"series": "on bare Si(100), with buckled dimers (p(2×2)): Ti(NMe₂)₄ loses one NMe₂ after another, the first as it arrives from the gas", "what_changes": "the number of ligands already lost", "here": 1}], "method": {"slab": "The slab was cut from the bulk crystal, with 7 atomic layers and an H-capped back. The lowest 2 layers and their H are held. The cell has r²SCAN+rVV10's own lattice constants. The p(2×2) buckling stands in for the real face's closely related c(4×2). For this record DFT relaxed all but the 32 held atoms of the slab's 109 (TiSi₅₆C₈H₄₀N₄), in a periodic cell of 10.87 by 10.87 Å at 90° (1.18 nm²) that is 27.5 Å high. Any DFT that went into making the slab beforehand, as for its lattice constants, was done in our DFT code, another plane-wave PAW code.", "dft": "Plane-wave PAW DFT in VASP 6.6.1, with a cutoff of 500 eV, a 2×2 mesh of k-points shifted from Γ by 0.5 and 0.5 of a step, Gaussian smearing of 0.01 eV and a dipole correction. The PAW datasets are VASP's C_GW_new, H_GW, N_GW_new, Si and Ti_sv_GW, whose projectors are applied in real space on slabs. Structures were converged on r²SCAN+rVV10's own forces, to 0.03 eV/Å unless a doubt says otherwise, by our optimiser, in which a learned potential only chooses the next point. Each energy is then a single point from a fresh start, with its total moment held at a whole number. Where a closed shell on a slab had orbitals that polarise easily, or a narrow gap, a start with opposed moments was tried too, and a triplet if that won, if the gap was narrow or, in r²SCAN+rVV10, if one atom had filled and empty levels close together. A molecule with a small gap was tried at other total moments. Other methods began from r²SCAN+rVV10's moments, and on a slab kept an open shell's total. The lowest state is given, and that search can miss a lower one. The values in HSE06-D3(BJ), rev-vdW-DF2 and RPBE are such single points on r²SCAN+rVV10's structures, and not those methods' own minima or saddles. RPBE has no dispersion term, so can put a state that dispersion binds, as it does a large adsorbed molecule, far too high. Short launches in RPBE start each run, seed its spins, and print the charges of r²SCAN+rVV10's orbitals, which they then hold still. Their energies and forces, of which VASP can warn, aren't used.", "search": "Paths were searched with the potential PET-MAD (PET-MAD-S 1.6, learned from r²SCAN without spin), with D3(BJ) added. From 6 choices of reacting atoms it relaxed 269 poses with the bonds half made, tried to climb from 38 of them to saddles, and drove the bonds from 20 other starts, and found 9 paths, repeats included. The choices were of these sorts: towards a Si atom bonded to three Si; towards a Si atom bonded to three Si, with the Ti brought to a Si atom bonded to three Si; towards a Si atom bonded to one N and three Si, with the Ti brought to a Si atom bonded to three Si. A second learned potential made 175 further searches for saddles. 6 of the lowest paths were then tried in DFT. The record gives one that runs downhill from the gas if there is one, and otherwise the lowest, preferring those without side reactions. Each saddle has a negative curvature in DFT, and was followed down on both sides. A lower path, or another reaction altogether, may exist.", "zero_point_terms": "They are harmonic, from the vibrations of 16 atoms at and around the reacting bonds, with all the others held. Each is for r²SCAN+rVV10's own states, and needn't suit a method whose value is between others. DFT's are from central differences of 0.03 Å, which soften the turning of an X–H, so that a free H₂'s or HF's reads up to about 200i cm⁻¹. "}, "known_errors": ["This sort of step hasn't been checked against measurements. Where 17 of our saddles' energies from the gas were set against experiments, mostly for small molecules on silicon and metals, r²SCAN+rVV10 was off by 0.38 eV on average (70% of their mean size), and too low in 16. On the same structures the error was 0.30 eV (55%) in rev-vdW-DF2, 0.28 eV (51%) in RPBE. These checks, and any counts of repeated searches, are from calculations in our DFT code, another code. On our DFT code's structures for 81 cases, VASP's barriers and energies differed from that code's by a mean 0.016 eV in r²SCAN+rVV10 (1.4% of their mean size), by 0.009 eV or less in HSE06-D3(BJ) and RPBE (under 1%), and by 0.031 eV in rev-vdW-DF2 (3%). In the 38 quickest of 64 cases that were repeated whole, r²SCAN+rVV10's values differed by a median 0.013 eV (1%). But three of those searches ended with another path or site, and had values up to fourfold, or 1.5 eV, apart.", "In 97 random steps of this kind, searched with one potential, a second search with twice the tries found a path more than 0.1 eV lower, or one with no barrier, in 16, where barriers averaged 0.9 eV. Three slower ones hadn't ended, and neither search can find a mechanism that wasn't among its routes.", "In our DFT code, a finer k-mesh moved barriers and reaction energies by under 0.01 eV on average (under 1%), and by 0.17 eV at most.", "Energies are electronic ones, extrapolated to no smearing, with no zero-point, thermal or entropy terms and no spin–orbit coupling. They hold for this slab and coverage, and the slab's size wasn't varied for this case."], "reacting_bonds": {"site_and_mechanism": "towards a Si atom bonded to three Si, with the Ti brought to a Si atom bonded to three Si (as the search began, since a pair that it drew together doesn't meet on the path)", "bonds_to_form": ["N93–Si54"], "bonds_to_break": ["Ti73–N93"], "pairs_that_the_search_drew_together": ["Ti73–Si52"]}, "outcome": "One saddle was found on the path.", "values": [{"quantity": "barrier", "definition": "The energy of the saddle less that of the path's start.", "eV": {"r²SCAN+rVV10": 1.75, "HSE06-D3(BJ)": 1.81, "rev-vdW-DF2": 1.6, "RPBE": 1.78}, "agreement": "The slab's 3 methods with dispersion span 0.21 eV, or 12% of r²SCAN+rVV10's value.", "zero_point_term_to_add_eV": {"r²SCAN+rVV10": -0.05}}, {"quantity": "reverse barrier", "definition": "The energy of the saddle less that of the path's end.", "eV": {"r²SCAN+rVV10": 1.02, "HSE06-D3(BJ)": 1.11, "rev-vdW-DF2": 0.88, "RPBE": 0.77}, "agreement": "The slab's 3 methods with dispersion span 0.23 eV, or 23% of r²SCAN+rVV10's value.", "zero_point_term_to_add_eV": {"r²SCAN+rVV10": -0.05}}, {"quantity": "reaction energy", "definition": "The energy of the path's end less that of the surface before the step. It's negative where the step releases energy. The product is the minimum in which this path ends, and may not be the lowest.", "eV": {"r²SCAN+rVV10": 0.63, "HSE06-D3(BJ)": 0.66, "rev-vdW-DF2": 0.61, "RPBE": 0.89}, "agreement": "The slab's 3 methods with dispersion agree on the sign, and span 0.05 eV, or 8% of r²SCAN+rVV10's value. RPBE, without dispersion, has the same sign as r²SCAN+rVV10.", "zero_point_term_to_add_eV": {"r²SCAN+rVV10": 0.0}}, {"quantity": "reaction energy to the lowest product found", "definition": "The same equation's energy, to the lowest product of a separate search over sites and conformers, which a learned potential proposed and DFT relaxed. No path to that product was calculated. This case's series take this value. Its route or site, before it relaxed: towards a Si atom bonded to three Si. In it Si52 is bonded to N84, Si44, Si43 and Si49; Ti73 is bonded to N93, N102, Si50, C94, Si41 and Si46; N84 is bonded to C85, C83 and Si52.", "eV": {"r²SCAN+rVV10": 0.12, "HSE06-D3(BJ)": -0.08, "rev-vdW-DF2": 0.36, "RPBE": 0.4}, "agreement": "The slab's 3 methods with dispersion disagree on the sign, and span 0.44 eV, or 367% of r²SCAN+rVV10's value. RPBE, without dispersion, has the same sign as r²SCAN+rVV10."}], "rate_constants": {"about": "log₁₀ of rates in s⁻¹ over one saddle at one site, by harmonic transition-state theory. Each takes its method's energies, and r²SCAN+rVV10's quantum vibrations of the atoms that the zero-point terms cover, with those under 50 cm⁻¹ raised to that. The spread is that of the methods with dispersion. It isn't the whole error, since tunnelling, other paths, anharmonic motion and the other atoms' entropy are left out. None is given where a barrier is too low for the theory, or from a molecule that the method binds by under 3kT. They haven't been checked against measurements, and aren't rates of growth or etching.", "tables": [{"of": "From the path's start over the saddle.", "rates": [{"celsius": 100, "log10_per_second": {"r²SCAN+rVV10": -10.1, "HSE06-D3(BJ)": -11.1, "rev-vdW-DF2": -8.2, "RPBE": -10.6}, "spread_in_decades": 2.9}, {"celsius": 200, "log10_per_second": {"r²SCAN+rVV10": -5.2, "HSE06-D3(BJ)": -6.0, "rev-vdW-DF2": -3.7, "RPBE": -5.6}, "spread_in_decades": 2.3}, {"celsius": 300, "log10_per_second": {"r²SCAN+rVV10": -2.0, "HSE06-D3(BJ)": -2.6, "rev-vdW-DF2": -0.8, "RPBE": -2.3}, "spread_in_decades": 1.8}, {"celsius": 400, "log10_per_second": {"r²SCAN+rVV10": 0.2, "HSE06-D3(BJ)": -0.3, "rev-vdW-DF2": 1.3, "RPBE": 0.0}, "spread_in_decades": 1.6}]}, {"of": "Backwards from the path's end over the saddle.", "rates": [{"celsius": 100, "log10_per_second": {"r²SCAN+rVV10": -0.2, "HSE06-D3(BJ)": -1.4, "rev-vdW-DF2": 1.7, "RPBE": 3.1}, "spread_in_decades": 3.1}, {"celsius": 200, "log10_per_second": {"r²SCAN+rVV10": 2.6, "HSE06-D3(BJ)": 1.7, "rev-vdW-DF2": 4.1, "RPBE": 5.2}, "spread_in_decades": 2.4}, {"celsius": 300, "log10_per_second": {"r²SCAN+rVV10": 4.5, "HSE06-D3(BJ)": 3.7, "rev-vdW-DF2": 5.7, "RPBE": 6.6}, "spread_in_decades": 2.0}, {"celsius": 400, "log10_per_second": {"r²SCAN+rVV10": 5.8, "HSE06-D3(BJ)": 5.1, "rev-vdW-DF2": 6.9, "RPBE": 7.6}, "spread_in_decades": 1.8}]}]}, "notes": ["The path was built on another form of the surface, to which the potential relaxed it. In DFT that lies 0.09 eV above the prepared one, whose place it takes as the reference.", "In HSE06-D3(BJ) the atoms' moments differ much from r²SCAN+rVV10's in the path's end.", "HSE06-D3(BJ)'s values, and any that build on them, are less sure for the path's end, where r²SCAN+rVV10's gap is under 0.3 eV, since exact exchange on so few k-points can open a false gap.", "HSE06-D3(BJ)'s exact exchange is on VASP's coarser grid (PRECFOCK = Fast). "], "states": {"about": "All of these are r²SCAN+rVV10's, unless a key names another method. An atom's number is its place in the cell, and a bonded neighbour is any atom within about 1.3 times the sum of the covalent radii, which at a saddle can be a mere contact. Energies count from the surface before the step, with any arriving gas far away. An imaginary wavenumber is from DFT's curvature along a direction that the optimiser's model gave, so its size is roughly a lower limit. An atom's moment is that within its Voronoi cell. A slab's gap and edges are those of the whole thin slab at its k-points, surface states and underside included, so they aren't the material's own. Those points omit Γ, so they can overstate even the slab's gap, and serve only to compare states. The dipole is the whole cell's, and is positive where its positive end is on top. Bader's charges are left out where their basins were doubtful, and on a slab with covalent bonds between like atoms, where their signs can mislead. Hirshfeld's are on another scale, and are usually several times smaller. ", "in_order": [{"state": "the surface before the step", "is": "a minimum", "energy_eV": 0.0, "lengths_Å": {"N93–Si54": 4.46, "Ti73–N93": 1.88, "Ti73–Si52": 4.48}, "bonded_neighbours_Å": {"Si52": "Si43 2.38, Si44 2.38, Si49 2.42", "Si54": "Si55 2.29, Si46 2.37, Si45 2.38", "Ti73": "N93 1.88, N84 1.88, N102 2.16, Si50 2.56, Si41 3.13", "N93": "C94 1.44, C92 1.46, Ti73 1.88"}, "hirshfeld_charges_e": {"Si52": -0.11, "Si54": -0.07, "N93": -0.24}, "gap_eV": {"r²SCAN+rVV10": 0.61, "HSE06-D3(BJ)": 0.98}, "band_edges_from_the_vacuum_eV": {"r²SCAN+rVV10": {"highest_filled": -3.69, "lowest_empty": -3.09}, "HSE06-D3(BJ)": {"highest_filled": -3.92, "lowest_empty": -2.94}}, "dipole_e_Å": 0.84}, {"state": "the path's start", "is": "a minimum", "energy_eV": -0.09, "lengths_Å": {"N93–Si54": 4.8, "Ti73–N93": 1.88, "Ti73–Si52": 4.47}, "bonded_neighbours_Å": {"Si52": "Si43 2.37, Si44 2.38, Si49 2.42", "Si54": "Si55 2.30, Si46 2.33, Si45 2.33", "Ti73": "N93 1.88, N84 1.88, N102 2.16, Si50 2.57, Si41 3.09", "N93": "C92 1.44, C94 1.46, Ti73 1.88"}, "hirshfeld_charges_e": {"Si52": -0.1, "Si54": 0.08, "N93": -0.24}, "gap_eV": {"r²SCAN+rVV10": 0.79, "HSE06-D3(BJ)": 1.16}, "dipole_e_Å": 0.83}, {"state": "the saddle", "is": "a saddle", "energy_eV": 1.65, "lengths_Å": {"N93–Si54": 2.66, "Ti73–N93": 2.14, "Ti73–Si52": 4.81}, "angles_deg": {"Ti73–N93–Si54": 137}, "imaginary_wavenumber_per_cm": 204, "bonded_neighbours_Å": {"Si52": "Si43 2.34, Si44 2.37, Si49 2.41", "Si54": "Si46 2.30, Si45 2.34, Si55 2.39", "Ti73": "N84 1.89, N102 2.08, N93 2.14, C101 2.52, Si50 2.76, Si41 2.84", "N93": "C92 1.47, C94 1.47, Ti73 2.14"}, "hirshfeld_charges_e": {"Si52": -0.1, "Si54": 0.12, "N93": -0.23}, "gap_eV": {"r²SCAN+rVV10": 0.44, "HSE06-D3(BJ)": 0.94}, "dipole_e_Å": 0.93, "other_bonds_since_the_reactants": "Ti73–C101 formed"}, {"state": "the path's end", "is": "a minimum", "energy_eV": 0.63, "lengths_Å": {"N93–Si54": 1.79, "Ti73–N93": 3.74, "Ti73–Si52": 4.72}, "bonded_neighbours_Å": {"Si52": "Si43 2.37, Si44 2.38, Si49 2.43", "Si54": "N93 1.79, Si46 2.37, Si45 2.39, Si55 2.43", "Ti73": "N84 1.89, N102 2.08, H104 2.13, Si50 2.50, Si41 2.56, C101 2.52", "N93": "C92 1.46, C94 1.46, Si54 1.79"}, "hirshfeld_charges_e": {"Si52": -0.09, "Si54": 0.13, "N93": -0.18}, "moments_muB": {"cell": 0.0, "Ti73": 0.27}, "gap_eV": {"r²SCAN+rVV10": 0.23, "HSE06-D3(BJ)": 0.37}, "dipole_e_Å": 0.84, "other_bonds_since_the_reactants": "Ti73–C101 and Ti73–H104 formed"}]}, "structures": {"about": "Positions in Å of the reacting groups and the atoms that hold them, with the vacuum along +z. The slab is periodic in its plane, so two bonded atoms may be printed a cell apart. The minima and saddles are r²SCAN+rVV10's.", "the path's start": "Si41 4.18 6.73 13.66; Si43 4.12 1.56 13.77; Si44 6.66 4.10 13.77; Si45 -1.47 6.84 13.69; Si46 1.31 9.59 13.69; Si49 3.31 4.86 14.84; Si50 5.94 7.64 14.97; Si52 5.02 3.19 15.24; Si54 -0.78 8.93 14.45; Si55 -2.32 10.50 15.16; Ti73 4.07 7.31 16.70; N84 4.82 6.92 18.38; C92 1.99 9.50 17.45; N93 3.27 8.97 17.02; C94 4.32 9.98 17.13; C101 2.64 4.60 17.56; N102 2.77 5.59 16.47; H104 3.54 4.00 17.63", "the saddle": "Si41 4.12 6.70 13.64; Si43 4.13 1.51 13.72; Si44 6.68 4.13 13.76; Si45 -1.47 6.83 13.78; Si46 1.32 9.64 13.52; Si49 3.37 4.77 14.88; Si50 5.77 7.75 14.97; Si52 5.08 3.09 15.16; Si54 -0.55 8.82 14.58; Si55 -2.21 10.40 15.22; Ti73 3.36 7.44 16.27; N84 3.95 8.58 17.66; C92 0.49 7.11 16.96; N93 1.33 8.13 16.33; C94 1.20 9.37 17.11; C101 4.51 5.49 17.36; N102 3.19 5.42 16.69; H104 5.12 6.34 16.97", "the path's end": "Si41 4.17 6.68 13.46; Si43 4.11 1.58 13.74; Si44 6.66 4.11 13.73; Si45 -1.45 6.89 13.85; Si46 1.26 9.57 13.74; Si49 3.31 4.86 14.78; Si50 5.89 7.66 14.87; Si52 5.03 3.20 15.21; Si54 -0.60 8.81 15.00; Si55 -2.34 10.49 15.18; Ti73 3.55 7.65 15.75; N84 3.78 9.10 16.93; C92 -0.91 7.73 17.47; N93 0.02 8.50 16.65; C94 0.34 9.75 17.35; C101 3.97 5.77 17.37; N102 2.88 5.79 16.38; H104 4.75 6.53 17.10"}, "run_times": ["search for the lowest product with the learned potential PET-MAD and D3(BJ), 2 runs (109 atoms): 468 to 510 s each on 16 vCPUs (AMD EPYC, Intel Xeon).", "first guesses at the step's saddles with the learned potential PET-MAD and D3(BJ), 2 runs (109 atoms): 407 to 554 s each on 16 vCPUs (Intel Xeon).", "relaxations with a learned potential, and not DFT, 2 runs (109 atoms): 17 to 64 s each on one shared H100.", "checks of the proposed structures with the learned potential PET-MAD and D3(BJ), 3 runs (109 atoms): 26 to 162 s each on 8 vCPUs (AMD EPYC).", "r²SCAN+rVV10 relaxation in VASP, with the learned potential PET-MAD choosing the steps, 13 runs (72 to 109 atoms): 408 to 8,046 s each on 32 vCPUs (AMD EPYC, Intel Xeon).", "r²SCAN+rVV10 single point in VASP, after a rough start in RPBE, 16 runs (72 to 109 atoms): 548 to 5,184 s each on 32 vCPUs (AMD EPYC, Intel Xeon).", "r²SCAN+rVV10 relaxation of a molecule in VASP, with the learned potential PET-MAD choosing the steps, 2 runs (37 atoms): 984 to 5,798 s each on 8 vCPUs (AMD EPYC).", "r²SCAN+rVV10 single point of a molecule in VASP, after a rough start in RPBE (37 atoms): 748 s on 8 vCPUs (AMD EPYC).", "search for the step's paths with the learned potential PET-MAD and D3(BJ) (109 atoms): 11,959 s on 16 vCPUs (AMD EPYC).", "searches for saddles and their ends with a learned potential, and not DFT, 3 runs (109 atoms): 39 to 481 s each on one shared H100.", "turning groups about their bonds, with no energies: 4 s on 4 vCPUs (AMD EPYC).", "r²SCAN+rVV10 search for saddles and their ends in VASP, with the learned potential PET-MAD choosing the steps (109 atoms): 58,069 s on 32 vCPUs (AMD EPYC).", "rev-vdW-DF2 single point in VASP, after a rough start in RPBE, 2 runs (109 atoms): 706 to 1,985 s each on 32 vCPUs (AMD EPYC, Intel Xeon).", "RPBE single point in VASP, after a rough start in RPBE, 2 runs (109 atoms): 789 to 1,116 s each on 32 vCPUs (Intel Xeon).", "HSE06-D3(BJ) single point in VASP, after a rough start in RPBE, 5 runs (109 atoms): 2,995 to 24,292 s each on 32 vCPUs (AMD EPYC, Intel Xeon).", "rev-vdW-DF2 single point in VASP, after a rough start in RPBE, 3 runs (109 atoms): 833 to 1,420 s each on 16 vCPUs (AMD EPYC, Intel Xeon).", "RPBE single point in VASP, after a rough start in RPBE, 3 runs (109 atoms): 489 to 1,012 s each on 16 vCPUs (AMD EPYC, Intel Xeon).", "r²SCAN+rVV10 force constants by finite differences in VASP, 4 runs (109 atoms): 7,778 to 11,593 s each on 32 vCPUs (AMD EPYC)."]}